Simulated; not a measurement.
{"formula": "ZrCo2Pt", "space_group": "P4/mmm", "property": "Bader charges", "method": {"name": "r²SCAN, with Bader's analysis of the density", "program": "our DFT code", "known_error": "In our tests on over 100 crystals, our DFT code's and VASP's mean charges of an element differed by 0.01 e in the median, and by about 0.3 e at most, in perchlorates, where our DFT code's match a calculation with all the electrons."}, "notes": ["A Bader charge is not an oxidation state: in a salt it's usually smaller, and in an alloy it also counts how the atoms share the space.", "Our own script averages the atoms' charges, and gives any maximum of the density on a bond between two like atoms of a non-metal or metalloid to those atoms.", "Electrons between the atoms, as in an electride, count as an atom's unless the density has a maximum there.", "The values leave out spin–orbit coupling.", "The remaining notes are on the crystal's structure and ground state.", "r²SCAN puts the magnetic metals Cr, Fe and Co too low in energy beside many of their compounds, so one that has been made can seem unstable, most of all where that element is among its competing phases.", "r²SCAN can give a metal moments that are too large, or that the real one lacks, and can choose the wrong order."], "structure": {"cell": {"a": 3.844, "c": 3.86}, "sites": [["Zr", "1a", 0, 0, 0], ["Co", "2e", 0, 0.5, 0.5], ["Pt", "1c", 0.5, 0.5, 0]], "relaxed_in": "r²SCAN", "starting_structure": "a calculated one from the Alexandria database"}, "values": {"mean_charges_e": {"Zr": 1.67, "Co": -0.17, "Pt": -1.34}, "mean_basin_volumes_Å3": {"Zr": 11.9, "Co": 12.7, "Pt": 19.8}}, "ground_state": {"method": "r²SCAN", "program": "our DFT code", "energy_above_hull_meV_per_atom": 151, "magnetic_order": "ferromagnetic"}, "run_times": {"this_property": ["Our DFT code, r²SCAN single point with Bader charges (4 atoms, 3,456 k-points, spin-polarised): 2.8 min on 4 vCPUs (Intel Xeon)."]}}